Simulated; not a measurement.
{"subject": "A step of wet etching: the In–N bond of InCl₂(H₂O)–NHIn(OH)₂(H₂O), attacked in water by HCl, with 3 further water molecules", "context": "The cluster is a free molecule that stands for one site of InN, with no lattice to hold it. A metal starts with at most four neighbours here, fewer than it has in many solids, and so may react far more easily than its film. Its levels include its uptake of water, which is taken to be fast, so they aren't like for like with a nonmetal's. It can take up only the case's own few waters, which it shares with any second metal, so it may still have too few. The etchant is met in hydrochloric acid and the SC-2 clean. Clusters and etchants are crossed systematically, so this needn't be a workable etch, and one step's rate isn't a film's etch rate.", "cluster_smiles": "[OH][In]([OH])(<-[OH2])[NH:2][In:1](<-[OH2])([Cl])[Cl]", "etchant_smiles": "[ClH:3]", "numbered_atoms": "1 is the centre, 2 leaves it, and 3 or an atom like it attacks. Protons on N, O, S and halogens are free to move, so the names are of the starting forms.", "total_charge": 0, "method": {"search": "A learned potential (OrbMol-v2), with a correction for the solvent that we fitted to DFT, searched at random for the complexes, intermediates and saddles, with protons passing directly or by way of the other molecules. It kept only paths on which the named etchant breaks the named bond, though a water may bind the centre too, and which leave the cluster's other bonds whole. So an attack by another of the molecules, on another bond or on a capping group may be faster. It also left out structures with a further bridge to a metal, which can be much lower. Most of that search ran on a quicker network that we taught to copy the potential, which then refined the lowest. A second search tried more of the waters on each metal, and other ways of sharing them and their protons, at the minima and saddles of the likelier paths, and a third did so again at those that then seemed to decide the barrier. DFT converged those that seemed clearly lower, and ωB97M-V chose among them. B3LYP-D4 binds each of a metal's ligands about 10 kJ/mol more weakly than ωB97M-V. That, and its liking for H₃O⁺, were then allowed for in choosing those forms, the paths and the side wells. All structures are closed shells, so no path by way of radicals, or of the solid's own electrons and holes, was searched.", "structures_and_vibrations": "B3LYP-D4 in PySCF, in a C-PCM continuum of water with SMD's radii (but at least 2 Å for metals), then converged the lowest candidates, followed each saddle downhill to both its ends by relaxations in short steps, and gave the vibrations, by differences of its forces. Its basis is def2-SVP on H to F, and def2-TZVP on heavier atoms without the main groups' f functions, with diffuse functions on N, chalcogens and halogens. Every structure, vibration and energy here is from DFT or beyond. ", "energies": "Final energies are single points by PySCF, in the def2-TZVPD basis with density fitting, in SMD's continuum of water at 25 °C, with SMD18's radii for Br and I and at least 2 Å for each metal. Elements past Kr have def2's scalar-relativistic core potentials, and there is no other relativity, no spin–orbit coupling and no counterpoise correction. The second continuum is C-PCM, with 1.2 times the van der Waals radii (1.32 Å for H, and at least 2.4 Å for metals) and no surface tensions. The values in a vacuum are on the same structures. There most ions with two or more negative charges don't bind their last electrons, which only the basis holds in. CCSD(T) is a composite estimate of its basis limit in a vacuum, with ωB97M-V's solvation energy added: Hartree–Fock in quadruple zeta, MP2's correlation extrapolated from triple and quadruple zeta (both by PySCF), and Psi4's DLPNO-CCSD(T) less its local MP2 in triple zeta, with its normal cut-offs, but for a tight one on pairs and looser ones on triples. The bases are jun-cc-pV(n+d)Z for H, B to F and Al to Cl, cc-pwCVnZ for the d block, and aug-cc-pwCVnZ less its highest diffuse shell for the heavier p block, with core potentials from Cu on. The d block's outer cores and the heavier p block's d shells are correlated, and other cores are frozen. On 14 small reactions of ours, the local approximation was 0.014 eV (0.6% of their mean size) from canonical CCSD(T) on average, and at most 0.04 eV (3%), and bound every complex a little too weakly.", "charges_and_bond_orders": "Charges, Wiberg's bond orders (both in intrinsic atomic orbitals) and frontier levels are ωB97M-V's in SMD. Atoms are numbered by their lines in that point's own structure, and angles are in degrees.", "free_energies": "A free energy adds to each method's energy the zero-point and thermal terms of a rigid rotor and harmonic oscillator, with Grimme's free-rotor entropy for soft modes, at 1 mol/L. Each state is the lowest arrangement that was found for it, with no symmetry number or entropy of conformers, so values are for one bond. Changes of conformer and of hydrogen bonds, the moves of protons away from an intermediate's centre or within the reactants' and products' complexes, and a metal's uptake of water are all taken to be fast.", "barriers_and_rates": "The barrier is the largest rise in free energy along the path, from the separate reactants, their complex, or any intermediate that is reached before that rise's top. B3LYP-D4, with estimated thermal terms, judges which minima off the path are so reached. But where such a minimum seemed deep enough to raise the barrier, and its way in lay within about 30 kJ/mol of that top, ωB97M-V at 25 °C settles it for all methods. Every method's barrier is along the path that is lowest by ωB97M-V, which needn't be its own lowest. Rates are Eyring's, with no tunnelling or recrossing. The continuum is that of pure water at 25 °C at every temperature, which is a rough stand-in for a hot or concentrated bath, and its own entropy is counted in the energy. Bringing molecules together costs a gas's entropy here, so a barrier from the separate reactants probably grows too fast with temperature, by roughly 15 kJ/mol in 100 K, and these rates give no reliable activation energy."}, "known_errors": "These calculations missed their check against measurements, in every method. On 31 measured rates of molecules in water, ωB97M-V's barriers are 13 kJ/mol (17%) off on average, which is over a hundredfold in rate. It orders 49 of 53 clearly different pairs of molecules' rates rightly, but its differences are about as far off as the measured ones are large. Against 19 etch rates of Si, Ge and their compounds, each taken as one site's barrier, it's 27 kJ/mol (30%) off, and orders only 16 of 21 clear pairs rightly, so it doesn't predict selectivities. Its 22 activation energies are 30 kJ/mol (51%) too low on average. No molecule tested an oxidation, fluoride's attack on Si, or any bond of Si or Ge but Si–O, and nothing tested HfO₂, ZrO₂, a low-k film or any III–V compound but AlN. For metals, ωB97M-V's barriers are 15 kJ/mol (29%) too low on average for eight exchanges on dissolved Al and Ga. Against nine etch rates of metals' oxides they are 44 (54%) too low, and order only 8 of 14 clear pairs rightly. In our own tests, three new searches in place of the one, with an earlier and less thorough way of following them up, moved 102 barriers by 4 kJ/mol (6%) on average, 13 of them by over 10, and by at most 26. Converging and vibrating the structures again in a triple-zeta basis on every atom moved 21 smaller cases' barriers by 1.2 kJ/mol (1.4%) on average, and by at most 4. The forces leave out the grid's response. Adding it, on a finer grid, moved 34 structures' free energies by 0.3 kJ/mol on average (0.4% of a typical barrier), and by at most 3.", "separate_reactants": {"about": "The zero of every level is the cluster alone at 1 mol/L, and the etchant together with its waters at 1 mol/L, each in the continuum. That leaves out the coming together of Cl⁻ and H₃O⁺ from a dilute bath, whose free energy is +22 kJ/mol by ωB97M-V at 1 mol/L, from three waters round each. The cluster's form has NH₂(In)(In) and OH(In) in place of the named form's NH(In)(In) and OH₂(In), since none was found that is clearly lower by ωB97M-V. Its metal has taken up no more water there, so the other levels include any that it then binds.", "cluster": {"centre": "In6", "centre's_charge": 1.35, "centre's_neighbours": [{"atoms": "In6–N5", "group": "NH₂(In), which leaves", "length_ang": 2.165, "bond_order": 0.48, "charge": -1.01, "hydrogen_bonds_accepted": 0}, {"atoms": "In6–O7", "group": "OH", "length_ang": 2.08, "bond_order": 0.5, "charge": -0.91, "hydrogen_bonds_accepted": 1, "angle_from_the_leaving_atom": 103}, {"atoms": "In6–Cl8", "group": "Cl", "length_ang": 2.408, "bond_order": 0.73, "charge": -0.51, "hydrogen_bonds_accepted": 0, "angle_from_the_leaving_atom": 113}, {"atoms": "In6–Cl9", "group": "Cl", "length_ang": 2.409, "bond_order": 0.72, "charge": -0.51, "hydrogen_bonds_accepted": 0, "angle_from_the_leaving_atom": 109}], "highest_filled_eV": -10.698, "lowest_empty_eV": -0.159}, "etchant_with_its_waters": {"molecules": "Cl⁻ + H₃O⁺ + 2 H₂O", "highest_filled_eV": -9.665}}, "mechanism": "binding first: the metal takes a new group, beside its waters or in place of one, and the bond breaks afterwards", "lowest_path_found": [{"point": "the reactants' complex", "molecules": "In₂H₁₄NO₇Cl₂⁺ + Cl⁻", "free_energy_at_25_C_kJ_per_mol": {"ωB97M-V": -75.2, "PBE0-D3(BJ)": -54.6, "r²SCAN-D4": -74.5, "LC-ωPBE-D3(BJ)": -62.4, "ωB97M-V in C-PCM": -100.4}, "energy_without_thermal_terms_by_ωB97M-V_kJ_per_mol": -151.0, "centre": "In6", "centre's_charge": 1.32, "centre's_neighbours": [{"atoms": "In6–N5", "group": "NH₂(In), which leaves", "length_ang": 2.179, "bond_order": 0.46, "charge": -1.0, "hydrogen_bonds_accepted": 0}, {"atoms": "In6–O7", "group": "OH₂", "length_ang": 2.355, "bond_order": 0.23, "charge": -0.77, "hydrogen_bonds_accepted": 0, "angle_from_the_leaving_atom": 85}, {"atoms": "In6–Cl8", "group": "Cl", "length_ang": 2.431, "bond_order": 0.7, "charge": -0.53, "hydrogen_bonds_accepted": 0, "angle_from_the_leaving_atom": 125}, {"atoms": "In6–Cl9", "group": "Cl", "length_ang": 2.508, "bond_order": 0.6, "charge": -0.59, "hydrogen_bonds_accepted": 0, "angle_from_the_leaving_atom": 94}, {"atoms": "In6–O12", "group": "OH", "length_ang": 2.105, "bond_order": 0.47, "charge": -0.93, "hydrogen_bonds_accepted": 1, "angle_from_the_leaving_atom": 109}]}, {"point": "saddle 1", "what": "Between the two ends of its descents, In6–Cl10 forms.", "unstable_mode_per_cm": "58i", "that_mode_mostly_changes": ["In6–Cl10"], "free_energy_at_25_C_kJ_per_mol": {"ωB97M-V": -61.4, "PBE0-D3(BJ)": -33.7, "r²SCAN-D4": -56.8, "LC-ωPBE-D3(BJ)": -43.9, "ωB97M-V in C-PCM": -92.3}, "energy_without_thermal_terms_by_ωB97M-V_kJ_per_mol": -135.2, "centre": "In6", "centre's_charge": 1.24, "centre's_neighbours": [{"atoms": "In6–N5", "group": "NH₂(In), which leaves", "length_ang": 2.198, "bond_order": 0.45, "charge": -0.99, "hydrogen_bonds_accepted": 0}, {"atoms": "In6–O7", "group": "OH", "length_ang": 2.149, "bond_order": 0.41, "charge": -0.9, "hydrogen_bonds_accepted": 2, "angle_from_the_leaving_atom": 91}, {"atoms": "In6–Cl8", "group": "Cl", "length_ang": 2.473, "bond_order": 0.63, "charge": -0.57, "hydrogen_bonds_accepted": 0, "angle_from_the_leaving_atom": 97}, {"atoms": "In6–Cl9", "group": "Cl", "length_ang": 2.457, "bond_order": 0.67, "charge": -0.54, "hydrogen_bonds_accepted": 0, "angle_from_the_leaving_atom": 159}, {"atoms": "In6–Cl10", "group": "Cl", "length_ang": 3.191, "bond_order": 0.19, "charge": -0.68, "hydrogen_bonds_accepted": 3, "angle_from_the_leaving_atom": 76}, {"atoms": "In6–O11", "group": "OH₂", "length_ang": 2.385, "bond_order": 0.22, "charge": -0.73, "hydrogen_bonds_accepted": 0, "angle_from_the_leaving_atom": 83}]}, {"point": "intermediate 1", "what": "an intermediate with the bond whole, and a new group other than water on the metal", "molecules": "In₂H₁₂NO₆Cl₃ + H₂O", "free_energy_at_25_C_kJ_per_mol": {"ωB97M-V": -82.3, "PBE0-D3(BJ)": -61.6, "r²SCAN-D4": -76.9, "LC-ωPBE-D3(BJ)": -68.9, "ωB97M-V in C-PCM": -110.2}, "energy_without_thermal_terms_by_ωB97M-V_kJ_per_mol": -158.1, "centre": "In6", "centre's_charge": 1.2, "centre's_neighbours": [{"atoms": "In6–N5", "group": "NH₂(In), which leaves", "length_ang": 2.226, "bond_order": 0.41, "charge": -1.0, "hydrogen_bonds_accepted": 0}, {"atoms": "In6–O7", "group": "OH₂", "length_ang": 2.331, "bond_order": 0.24, "charge": -0.74, "hydrogen_bonds_accepted": 0, "angle_from_the_leaving_atom": 84}, {"atoms": "In6–Cl8", "group": "Cl", "length_ang": 2.519, "bond_order": 0.59, "charge": -0.6, "hydrogen_bonds_accepted": 0, "angle_from_the_leaving_atom": 90}, {"atoms": "In6–Cl9", "group": "Cl", "length_ang": 2.5, "bond_order": 0.61, "charge": -0.58, "hydrogen_bonds_accepted": 0, "angle_from_the_leaving_atom": 170}, {"atoms": "In6–Cl10", "group": "Cl", "length_ang": 2.551, "bond_order": 0.53, "charge": -0.56, "hydrogen_bonds_accepted": 1, "angle_from_the_leaving_atom": 91}, {"atoms": "In6–O12", "group": "OH₂", "length_ang": 2.307, "bond_order": 0.25, "charge": -0.75, "hydrogen_bonds_accepted": 0, "angle_from_the_leaving_atom": 94}]}, {"point": "saddle 2", "what": "Between the two ends of its descents, In6–N5 breaks, H20 moves from O7 to N5 and H25 moves from O1 to O12.", "unstable_mode_per_cm": "159i", "that_mode_mostly_changes": ["N5–H20", "N5–In6"], "free_energy_at_25_C_kJ_per_mol": {"ωB97M-V": -15.5, "PBE0-D3(BJ)": -1.0, "r²SCAN-D4": -16.8, "LC-ωPBE-D3(BJ)": -1.6, "ωB97M-V in C-PCM": -40.1}, "energy_without_thermal_terms_by_ωB97M-V_kJ_per_mol": -88.9, "centre": "In6", "centre's_charge": 1.19, "centre's_neighbours": [{"atoms": "In6–N5", "group": "NH₂(In), which leaves", "length_ang": 2.982, "bond_order": 0.1, "charge": -1.02, "hydrogen_bonds_accepted": 1}, {"atoms": "In6–O7", "group": "OH₂", "length_ang": 2.298, "bond_order": 0.26, "charge": -0.75, "hydrogen_bonds_accepted": 0, "angle_from_the_leaving_atom": 62}, {"atoms": "In6–Cl8", "group": "Cl", "length_ang": 2.512, "bond_order": 0.57, "charge": -0.54, "hydrogen_bonds_accepted": 1, "angle_from_the_leaving_atom": 88}, {"atoms": "In6–Cl9", "group": "Cl", "length_ang": 2.463, "bond_order": 0.66, "charge": -0.56, "hydrogen_bonds_accepted": 0, "angle_from_the_leaving_atom": 165}, {"atoms": "In6–Cl10", "group": "Cl", "length_ang": 2.473, "bond_order": 0.64, "charge": -0.56, "hydrogen_bonds_accepted": 0, "angle_from_the_leaving_atom": 79}, {"atoms": "In6–O12", "group": "OH", "length_ang": 2.146, "bond_order": 0.4, "charge": -0.86, "hydrogen_bonds_accepted": 2, "angle_from_the_leaving_atom": 87}], "other_changing_bonds": [{"atoms": "O1–H25", "length_ang": 1.041, "bond_order": 0.62}, {"atoms": "N5–H20", "length_ang": 1.853, "bond_order": 0.09}, {"atoms": "O12–H25", "length_ang": 1.482, "bond_order": 0.21}]}, {"point": "the products' complex", "molecules": "InH₆O₃Cl₃ + InH₈NO₄", "free_energy_at_25_C_kJ_per_mol": {"ωB97M-V": -97.2, "PBE0-D3(BJ)": -74.2, "r²SCAN-D4": -97.0, "LC-ωPBE-D3(BJ)": -85.8, "ωB97M-V in C-PCM": -125.5}, "energy_without_thermal_terms_by_ωB97M-V_kJ_per_mol": -170.7, "centre": "In6", "centre's_charge": 1.21, "centre's_neighbours": [{"atoms": "In6–N5", "group": "NH₃(In), which leaves", "length_ang": 6.072, "bond_order": 0, "charge": -0.81, "hydrogen_bonds_accepted": 0}, {"atoms": "In6–O7", "group": "OH₂", "length_ang": 2.317, "bond_order": 0.24, "charge": -0.73, "hydrogen_bonds_accepted": 1}, {"atoms": "In6–Cl8", "group": "Cl", "length_ang": 2.485, "bond_order": 0.62, "charge": -0.58, "hydrogen_bonds_accepted": 0}, {"atoms": "In6–Cl9", "group": "Cl", "length_ang": 2.488, "bond_order": 0.62, "charge": -0.58, "hydrogen_bonds_accepted": 0}, {"atoms": "In6–Cl10", "group": "Cl", "length_ang": 2.482, "bond_order": 0.62, "charge": -0.58, "hydrogen_bonds_accepted": 0}, {"atoms": "In6–O11", "group": "OH₂", "length_ang": 2.256, "bond_order": 0.28, "charge": -0.76, "hydrogen_bonds_accepted": 0}, {"atoms": "In6–O12", "group": "OH₂", "length_ang": 2.297, "bond_order": 0.26, "charge": -0.74, "hydrogen_bonds_accepted": 0}]}], "barrier": {"at_25_C_kJ_per_mol": {"ωB97M-V": 66.8, "PBE0-D3(BJ)": 60.6, "r²SCAN-D4": 60.1, "LC-ωPBE-D3(BJ)": 67.3, "ωB97M-V in C-PCM": 70.1}, "range_over_the_methods_kJ_per_mol": 10.0, "that_range_as_percent_of_ωB97M-V's_barrier": 15, "by_ωB97M-V_it_runs": "from intermediate 1 to saddle 2", "its_parts_by_ωB97M-V_kJ_per_mol": {"energy_in_a_vacuum": 44.0, "the_continuum": 25.2, "zero_point_energy": -3.8, "thermal_enthalpy": -2.3, "minus_T_times_entropy": 3.6}, "the_same_rise_by_the_structures'_B3LYP-D4_kJ_per_mol": 65.0}, "rates": [{"celsius": 25, "barrier_by_ωB97M-V_kJ_per_mol": 66.8, "log10_of_the_rate_per_second_with_1_mol_per_L_of_etchant_with_its_parts_together": {"ωB97M-V": 1.1, "PBE0-D3(BJ)": 2.2, "r²SCAN-D4": 2.3, "LC-ωPBE-D3(BJ)": 1.0, "ωB97M-V in C-PCM": 0.5}}, {"celsius": 80, "barrier_by_ωB97M-V_kJ_per_mol": 67.6, "log10_of_the_rate_per_second_with_1_mol_per_L_of_etchant_with_its_parts_together": {"ωB97M-V": 2.9, "PBE0-D3(BJ)": 3.8, "r²SCAN-D4": 3.9, "LC-ωPBE-D3(BJ)": 2.8, "ωB97M-V in C-PCM": 2.4}}], "net_reaction": {"about": "That bond's reaction with the neutral reagent, between separate molecules in the continuum with no explicit water, each at 1 mol/L but for water, which is pure. The form of [OH][In]([OH])(<-[OH2])[NH][In](<-[OH2])([Cl])[Cl] that is used has NH₂(In)(In) and OH(In) in place of the named form's NH(In)(In) and OH₂(In), since none was found that is clearly lower by ωB97M-V. The form of [NH2][In]([OH])([OH])<-[OH2] that is used has NH₃(In) and OH(In) in place of the named form's NH₂(In) and OH₂(In), since none was found that is clearly lower by ωB97M-V. Against eight measured equilibria, ωB97M-V's net reactions are 28 kJ/mol (109%) too favourable for the four in which HF replaces a borate's OH, and 6 (47%) off on average for the rest.", "smiles": "Cl + [OH][In]([OH])(<-[OH2])[NH][In](<-[OH2])([Cl])[Cl] >> [NH2][In]([OH])([OH])<-[OH2] + [OH2]->[In]([Cl])([Cl])[Cl]", "free_energy_at_25_C_kJ_per_mol": {"ωB97M-V": -71.1, "PBE0-D3(BJ)": -68.2, "r²SCAN-D4": -68.8, "LC-ωPBE-D3(BJ)": -65.8, "CCSD(T)": -71.4, "ωB97M-V in C-PCM": -67.7}, "energy_without_thermal_terms_by_ωB97M-V_kJ_per_mol": -59.1}, "starts_in_the_search": 12071, "series": ["MCl₂(H₂O)–NHM(OH)₂(H₂O), in which what changes is the element M", "InCl₂(H₂O)–NHIn(OH)₂(H₂O) with each etchant"], "structures_ang": {"the separate cluster": ["O 1.449 1.134 -2.695", "In 0.020 0.400 -1.430", "O -0.053 1.906 0.174", "O -1.942 0.134 -1.942", "N 0.680 -1.313 -0.288", "In -0.035 -1.411 1.753", "O -0.065 0.584 2.338", "Cl 1.431 -2.674 3.185", "Cl -2.232 -2.399 1.760", "H 1.020 1.596 -3.432", "H 0.714 2.503 0.166", "H 0.394 -2.168 -0.777", "H -0.067 1.439 1.101", "H 1.706 -1.327 -0.278", "H -0.806 0.775 2.934", "H -2.212 0.821 -2.571"], "the reactants' complex": ["O 0.979 -2.473 0.848", "In -0.190 -0.553 0.374", "O -0.702 -1.162 -1.570", "O -1.920 -1.769 1.237", "N 1.584 0.575 -0.198", "In 1.169 2.274 -1.496", "O 0.405 0.664 -3.036", "Cl 2.616 3.036 -3.295", "Cl 1.817 3.979 0.225", "Cl -0.382 -3.058 3.610", "O -1.557 1.199 0.518", "O -0.875 2.762 -1.377", "O 0.183 -0.158 2.600", "H 0.713 -2.832 1.732", "H -1.661 -1.246 -1.675", "H -2.254 -2.420 0.597", "H -1.625 -2.293 2.027", "H 2.220 -0.068 -0.680", "H 1.110 0.249 -3.557", "H -0.066 -0.090 -2.537", "H 2.086 0.896 0.635", "H -1.377 1.858 -0.262", "H -2.496 0.955 0.479", "H 1.939 -2.331 0.899", "H -1.322 2.480 -2.190", "H 0.036 -0.981 3.131", "H -0.428 0.506 2.963"], "saddle 1": ["O 2.344 -1.582 -2.141", "In 0.985 -0.424 -1.126", "O -0.869 -1.404 -2.099", "O 2.507 0.536 0.315", "N -0.398 1.022 -0.301", "In -0.924 0.964 1.832", "O 0.921 -0.026 2.316", "Cl -0.421 3.332 2.337", "Cl -2.043 0.272 3.906", "Cl -2.458 -1.532 0.568", "O -3.093 1.500 1.001", "O 1.377 1.071 -2.851", "O 0.691 -1.952 0.575", "H 2.520 -2.385 -1.628", "H -1.539 -1.547 -1.383", "H 3.361 0.074 0.331", "H 1.768 0.660 -3.640", "H -1.261 1.006 -0.851", "H 2.090 0.399 1.222", "H 1.076 -0.090 3.270", "H 0.841 -1.388 1.398", "H -3.419 0.613 0.741", "H -3.707 1.813 1.687", "H 0.598 1.559 -3.168", "H -0.683 -2.284 -2.467", "H 0.005 1.950 -0.461", "H -0.269 -2.158 0.618"], "intermediate 1": ["O -1.087 1.230 -1.089", "In -1.713 -0.087 0.419", "O -3.663 -0.269 1.016", "O -2.174 -1.733 -1.153", "N 0.069 -1.114 1.015", "In 1.756 -1.492 -0.387", "O 2.565 0.529 0.447", "Cl 2.948 -2.781 1.419", "Cl 3.732 -1.507 -1.918", "Cl 0.481 -3.433 -1.443", "O 0.738 2.504 0.344", "O 0.865 -0.161 -2.047", "O -1.296 1.646 1.934", "H -1.799 1.541 -1.667", "H -3.846 0.385 1.707", "H -2.904 -2.316 -0.889", "H -1.402 -2.329 -1.307", "H 0.464 -0.618 1.820", "H 3.373 0.816 -0.008", "H 1.928 1.294 0.377", "H -0.194 -2.036 1.374", "H 0.079 2.218 -0.348", "H 1.002 3.411 0.130", "H 0.094 0.432 -1.761", "H 1.547 0.429 -2.406", "H -0.488 2.105 1.594", "H -1.076 1.334 2.827"], "saddle 2": ["O -1.003 1.184 -1.294", "In -1.749 0.258 0.557", "O -3.611 1.022 0.915", "O -2.735 -1.280 -0.914", "N -0.442 -1.213 1.258", "In 1.685 -1.671 -0.781", "O 2.297 -0.768 1.241", "Cl -0.110 -2.449 -2.357", "Cl 3.832 -1.869 -1.973", "Cl 1.737 -3.824 0.434", "O 1.894 1.889 0.694", "O 1.377 0.368 -1.372", "O -0.604 1.929 1.623", "H -1.495 0.884 -2.074", "H -3.543 1.780 1.515", "H -2.022 -1.695 -1.448", "H -3.340 -0.875 -1.558", "H -0.440 -1.174 2.283", "H 2.404 0.210 1.171", "H 1.357 -0.877 1.544", "H -0.809 -2.143 1.037", "H 2.435 2.681 0.560", "H 1.770 1.456 -0.202", "H 1.797 0.522 -2.232", "H -0.023 0.852 -1.416", "H -1.001 2.804 1.489", "H 0.341 2.000 1.299"], "the products' complex": ["O -1.030 -3.646 -0.808", "In -0.872 -1.638 -0.380", "O -1.103 -0.742 1.494", "O 1.337 -2.015 0.351", "N -2.992 -1.243 -1.120", "In 1.539 2.401 0.628", "O 2.154 0.493 -0.532", "Cl 2.165 3.747 -1.365", "Cl 0.430 4.162 1.991", "Cl 3.757 2.364 1.740", "O 0.836 0.815 2.069", "O -0.485 2.012 -0.387", "O -0.023 -0.210 -1.684", "H -1.158 1.773 0.271", "H -1.967 -0.312 1.576", "H 1.835 -1.174 0.246", "H 1.380 -2.232 1.296", "H -3.692 -1.774 -0.594", "H -3.240 -0.253 -1.039", "H 2.963 0.597 -1.058", "H -3.098 -1.501 -2.105", "H 0.669 1.163 2.958", "H 0.024 0.226 1.826", "H -0.413 1.206 -0.989", "H -0.196 -4.091 -0.597", "H -0.233 -0.349 -2.619", "H 1.412 0.221 -1.170"]}, "run_times": ["search by a learned potential (OrbMol-v2) plus a model of solvation (27 atoms): 724 s on 32 vCPUs (AMD EPYC).", "convergence of saddles, with the descents to their ends, by B3LYP-D4 in C-PCM water, in PySCF, 3 runs (27 atoms): 910 to 1,158 s each on 16 vCPUs (AMD EPYC).", "relaxation of the lowest candidates by B3LYP-D4 in C-PCM water, in PySCF, 6 runs (27 atoms): 523 to 733 s each on 16 vCPUs (AMD EPYC, Intel Xeon).", "search by a learned potential (OrbMol-v2) plus a model of solvation, 11 runs (11 to 27 atoms): 42 to 1,081 s each on 16 vCPUs (AMD EPYC, Intel Xeon).", "vibrations by B3LYP-D4 in C-PCM water, in PySCF, 7 runs (27 atoms): 724 to 1,335 s each on 32 vCPUs (AMD EPYC, Intel Xeon).", "def2-TZVPD single points in PySCF, in four functionals in SMD water, and in ωB97M-V also in C-PCM and a vacuum, 9 runs (27 atoms): 726 to 1,172 s each on 8 vCPUs (AMD EPYC, Intel Xeon).", "relaxation of the lowest candidates by B3LYP-D4 in C-PCM water, in PySCF (16 atoms): 405 s on 8 vCPUs (AMD EPYC).", "vibrations by B3LYP-D4 in C-PCM water, in PySCF (16 atoms): 334 s on 16 vCPUs (AMD EPYC).", "relaxation of the lowest candidates by B3LYP-D4 in C-PCM water, in PySCF, 4 runs (2 to 11 atoms): 16 to 324 s each on 4 vCPUs (AMD EPYC).", "vibrations by B3LYP-D4 in C-PCM water, in PySCF, 4 runs (2 to 11 atoms): 7 to 174 s each on 4 vCPUs (AMD EPYC).", "search by a learned potential (OrbMol-v2) plus a model of solvation, 2 runs (2 to 7 atoms): 9 to 128 s each on 4 vCPUs (AMD EPYC).", "def2-TZVPD single points in PySCF, in four functionals in SMD water, and in ωB97M-V also in C-PCM and a vacuum, 5 runs (2 to 16 atoms): 9 to 574 s each on 4 vCPUs (AMD EPYC, Intel Xeon)."]}